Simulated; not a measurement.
{"formula": "CuSnSbO6", "space_group": "P4_2nm", "property": "Bader charges", "method": {"name": "r²SCAN, with Bader's analysis of the density", "program": "our DFT code", "known_error": "In our tests on over 100 crystals, our DFT code's and VASP's mean charges of an element differed by 0.01 e in the median, and by about 0.3 e at most, in perchlorates, where our DFT code's match a calculation with all the electrons."}, "notes": ["A Bader charge is not an oxidation state: in a salt it's usually smaller, and in an alloy it also counts how the atoms share the space.", "Our own script averages the atoms' charges, and gives any maximum of the density on a bond between two like atoms of a non-metal or metalloid to those atoms.", "The values leave out spin–orbit coupling.", "The remaining notes are on the crystal's structure and ground state.", "r²SCAN can choose the wrong magnetic order, or give one to a crystal that really has none."], "caution": "The crystal's structure or ground state is in some doubt; see the notes after the results.", "values": {"mean_charges_e": {"Cu": 1.54, "Sn": 2.63, "Sb": 3.09, "O": -1.21}, "mean_basin_volumes_Å3": {"Cu": 7.7, "Sn": 9.7, "Sb": 9.0, "O": 12.3}}, "structure": {"cell": {"a": 4.647, "c": 9.301}, "sites": [["Cu", "2a", 0, 0, 0], ["Sn", "2a", 0, 0, 0.3324], ["Sb", "2a", 0, 0, 0.6663], ["O", "4c", 0.1881, 0.1881, 0.8325], ["O", "4c", 0.1974, 0.1974, 0.5044], ["O", "4c", 0.1969, 0.1969, 0.1628]], "relaxed_in": "r²SCAN", "starting_structure": "a calculated one from the Alexandria database"}, "ground_state": {"method": "r²SCAN", "program": "our DFT code", "energy_above_hull_meV_per_atom": 28, "magnetic_order": "antiferromagnetic"}, "notes_on_the_results": {"notes": ["The remaining notes are on the crystal's structure and ground state.", "Without a U, the gap in r²SCAN of a compound with moments on an open d shell can be several times too narrow."]}, "run_times": {"this_property": ["Our DFT code, r²SCAN single point with Bader charges (36 atoms, 90 k-points, spin-polarised): 75 s on 16 vCPUs (AMD EPYC)."]}}